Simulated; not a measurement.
{"formula": "Ba7BrClF12", "space_group": "P-6", "property": "band gap", "method": {"name": "HSE06, without phonons or spin–orbit coupling, but for the values that name the coupling", "program": "dft"}, "values": {"band_gap_eV": 7.01, "gap_type": "direct", "valence_top_at": "Γ", "conduction_bottom_at": "Γ", "least_direct_gap_eV": 7.01, "band_gap_with_spin_orbit_eV": 6.91}, "structure": {"cell": {"a": 10.663, "c": 4.204}, "sites": [["Ba", "1a", 0, 0, 0], ["Ba", "3j", 0.4103, 0.1071, 0], ["Ba", "3k", 0.1078, 0.7128, 0.5], ["Br", "1c", "1/3", "2/3", 0], ["Cl", "1f", "2/3", "1/3", 0.5], ["F", "3j", 0.1213, 0.2759, 0], ["F", "3j", 0.4297, 0.3646, 0], ["F", "3k", 0.048, 0.4366, 0.5], ["F", "3k", 0.2138, 0.1144, 0.5]], "relaxed_in": "r²SCAN", "starting_structure": "a calculated one from the Materials Project"}, "ground_state": {"method": "r²SCAN", "program": "dft", "energy_above_hull_meV_per_atom": 3, "band_gap_eV": 6.23, "magnetic_order": "none"}, "notes_on_the_results": {"notes": ["The valence bands are as high at K, to within 0.01 eV.", "The gap with spin–orbit coupling is HSE06's, less the 0.10 eV that the coupling takes from the gap in r²SCAN on this structure."], "on_the_method": {"known_error": "In our tests on 19 halides to which it gave over 6 eV, HSE06 was 2 eV narrower than the measured gap on average."}}, "run_times": {"this_property": ["HSE06 single point with band energies (21 atoms, 20 k-points, bands at 4 k-points): 21 s on 16 vCPUs (AMD EPYC).", "r²SCAN+SOC single point with band energies (21 atoms, 54 k-points, with a search for the band edges over many further k-points): 1.9 min on 16 vCPUs (Intel Xeon).", "Together these used 35 vCPU-minutes.", "Of these, the runs added for a study of the band edges with spin–orbit coupling (methods run: r²SCAN+SOC) used 30 vCPU-minutes.", "A calculation may also rest on runs that weren't added for it."]}}